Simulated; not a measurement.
{"formula": "Ti2Pd2InSb", "space_group": "I-42d", "property": "Mössbauer parameters", "of": {"nucleus": "121Sb"}, "method": {"name": "r²SCAN", "program": "dft", "known_error": "In our tests its isomer shifts missed 16 measured ones by 0.5 mm/s on average, and its quadrupole couplings missed 83 measured ones of various elements, three of them Sb's, by 10% in the median."}, "notes": ["The parameters are for atoms at rest. Velocities are for the γ ray of 37.13 keV. The coupling is eQVzz, for the ground level's tabulated quadrupole moment Q of −543 mb (Stone, IAEA, INDC(NDS)-0833, 2021).", "The isomer shift is against InSb, from the density at the nucleus by a straight line that is fitted to the measured shifts of 16 sites. In our tests that line put InSb itself at +0.47 mm/s, and not at zero. How well it ranks similar crystals hasn't been tested.", "Spin–orbit coupling is left out, which can move the gradients at and beside In and Sb. In our tests it moved some heavy elements' by next to nothing, and Bi's in Bi₂Se₃ by over half.", "The remaining notes are on the crystal's structure and ground state.", "In an intermetallic compound, boride, carbide or silicide of a transition metal, the gap in r²SCAN can be too wide as well as too narrow."], "structure": {"cell": {"a": 6.166, "c": 12.382}, "sites": [["Ti", "8c", 0, 0, 0.2454], ["Pd", "8d", 0.256, 0.25, 0.125], ["In", "4a", 0, 0, 0], ["Sb", "4b", 0, 0, 0.5]], "relaxed_in": "r²SCAN", "starting_structure": "a calculated one from the Open Quantum Materials Database"}, "values": {"sites": {"Sb": {"isomer_shift_mm_per_s": 2.22, "quadrupole_coupling_mm_per_s": -0.65, "Vzz_1e21_V_per_m2": 1.48, "asymmetry": 0, "Vzz_axis": "along c"}}}, "ground_state": {"method": "r²SCAN", "program": "dft", "energy_above_hull_meV_per_atom": 7, "magnetic_order": "none"}, "notes_on_the_results": {"notes": ["By Löwdin's projections, Sb's valence shell holds 1.57 s and 3.78 p electrons, of which the p orbital along the axis of Vzz holds 1.26 electrons, and the two across it 1.26 each on average. These counts move charge from anions to cations, so they compare only between sites with like neighbours, and to about 0.03 electron. In our tests an imbalance of under 0.2 electron followed the gradient poorly. In a few test crystals an s electron was worth about −19 mm/s of shift, and a p electron +1."]}, "run_times": {"this_property": ["r²SCAN single point with electric field gradients (12 atoms, 144 k-points): 21 s on 4 vCPUs (AMD EPYC).", "r²SCAN single point (12 atoms, 144 k-points): 27 s on 4 vCPUs (AMD EPYC).", "Together these used 3.2 vCPU-minutes."]}}